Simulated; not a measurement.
{"formula": "La2NiPtN", "space_group": "P4/mmm", "property": "optical response and colour of a metal", "method": {"name": "r²SCAN", "program": "dft", "known_error": "In our tests on 21 metals, its reflectance near 633 nm missed the measured one by 4 percentage points in the median, but by 19 to 28 in copper, TiN and AuAl₂, and in an earlier test by 38 in VN."}, "notes": ["The spectrum is that of independent particles, without local fields or spin–orbit coupling. The free electrons' damping isn't calculated, but taken as 0.1 eV. The transitions between bands are smeared by 0.1 eV, and their lifetimes, which would smooth peaks and dips, are left out.", "A reflectance is a flat surface's at normal incidence, and the colour is that of its mirror reflection in daylight. They and ε are means over polarisations. The film is free-standing and has that mean ε, and the sunlight is AM1.5G. The sphere is far smaller than the wavelength, and a value for a range is a mean over photon energy. The dip is the lowest clear local minimum from 390 to 750 nm, and its place is only rough.", "These are the figures of the magnetic order that is given, and can change much with that order. The plasma energy and colour can be far off if the moments are false. r²SCAN misplaces the f levels of La, so the transitions from or to them are unreliable.", "The lowest plasmon is taken as the first energy at which ε₁ rises through zero with an ε₂ under 2, or under 5 if that zero is sharp. The strongest peak of energy loss can lie far higher."], "caution": "The crystal's structure or ground state is in some doubt; see the notes after the results.", "structure": {"cell": {"a": 5.183, "c": 3.667}, "sites": [["La", "2e", 0, 0.5, 0.5], ["Ni", "1a", 0, 0, 0], ["Pt", "1c", 0.5, 0.5, 0], ["N", "1b", 0, 0, 0.5]], "relaxed_in": "r²SCAN", "starting_structure": "a calculated one from the Alexandria database"}, "values": {"unscreened_plasma_energy_of_free_electrons_eV": 4.24, "least_unscreened_plasma_energy_over_polarisations_eV": 3.99, "polarisation_of_plasmon_and_onset": "along c", "lowest_plasmon_eV": 7.87, "interband_onset_eV": null, "reflectance_percent": {"450 nm": 41, "550 nm": 46, "633 nm": 49, "650 nm": 50}, "permittivity_at_633_nm": {"ε1": 0.64, "ε2": 16}, "dip_in_reflectance": {"wavelength_nm": 420, "reflectance_percent": 37}, "interband_ε2": {"0.5 eV": 31, "0.75 eV": 19, "1 eV": 13, "1.25 eV": 14, "1.5 eV": 14, "2 eV": 15, "3 eV": 9.4, "5 eV": 8.2}, "colour_CIELAB": {"L*": 74, "a*": -1, "b*": 6, "C*": 6}, "sunlight_absorbed_by_an_opaque_piece_percent": 49, "daylight_through_a_10_nm_film_percent": 32, "width_of_hyperbolic_range_eV": 0.0, "absorption_of_a_small_sphere_in_water_um2_per_um3": {"400 to 700 nm": 19, "700 to 1350 nm": 8.0}, "mean_interband_ε2_from_800_to_2500_nm": 17}, "ground_state": {"method": "r²SCAN", "program": "dft", "energy_above_hull_meV_per_atom": 112, "magnetic_order": "ferromagnetic", "kind_of_order_is_decided_in_this_method": false}, "notes_on_the_results": {"notes": ["The free electrons' plasma energy is 4.24 eV (4.0 across c and 4.7 along c). The plasmon is given for light polarised along c, where the crystal conducts best. That polarisation's ε₁ first rises through zero at 2.78 eV, but with an ε₂ of 8.9 that is too damped to count as a plasmon. The lowest zero that is sharp, or has little loss, is the plasmon at 7.87 eV. By axis, the lowest plasmons are: none under 8 eV (a zero at 1.15 eV is too damped) across c and 7.87 eV (a zero at 2.78 eV is too damped) along c.", "Up to 8 eV, the mean ε₂ of the transitions between bands has a local peak of 17 at 1.8 eV. For light polarised along c, the ε₂ of the transitions between bands is already over 1 at 0.3 eV, the lowest energy that is looked at, so no onset is given. A clear window, in which it stays under 1 just above the plasmon, is looked for only where the plasmon lies under 5 eV.", "At 633 nm, by axis, ε is 1.5 + 17i across c and −1.1 + 13i along c.", "The absorption of a small sphere of it in water has no strong, clear peak between 0.5 and 5 eV, but rises to 54 μm² per μm³ by 5 eV. The sphere's plasmon needs ε₁ near −3.5 and a small ε₂.", "From 1.16 eV to 2.77 eV, ε₁ is negative for one polarisation and positive for another, and that is the widest of several such stretches. But to count as hyperbolic it has to be larger in size than ε₂ in both, and no such range is 0.05 eV wide. Within that stretch it comes nearest at 1.40 eV, where ε is 6.2 + 12i across c and −6.4 + 18i along c.", "The remaining notes are on the crystal's structure and ground state.", "The magnetic order is undecided, since the lowest states are too close to rank with confidence. DFT often gives a metal weak moments that the real one lacks, so this one's may not be real."]}, "run_times": {"this_property": ["r²SCAN single point with independent-particle optics (5 atoms, 896 k-points, 448-point k-mesh for the optics, 97 bands, k·p interpolation between the k-points, spin-polarised): 2.3 min on 4 vCPUs (Intel Xeon)."]}}